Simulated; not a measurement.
{"material": "amorphous SiO₂/largely crystalline HfO₂ with an oxide layer of 50% La and 50% Nb", "family": "dipole layers between amorphous silica and largely crystalline hafnia", "design": {"dopant": "La", "codopant": "Nb", "share": 50}, "added_cations_1e14_per_cm2": {"La": 3.63, "Nb": 3.63}, "method": "Learned potentials made this structure. NEP89 quenched the two films, and PET-MAD relaxed them, and then, with every mass set to 25 u, melted the middle of the stack at 5000 K, held it at 3200 K for 4.5 ps, cooled it to 1400 K in 9 ps and then to 100 K, and relaxed it. r²SCAN at 500 eV (PAW, Γ point, dipole correction) then relaxed it for up to 12 steps, towards 0.12 eV/Å. Atoms tagged 0 stayed where the potentials put them, and those tagged 2 moved as one body. The undoped stacks' and crystalline oxides' values were calculated beforehand in the DFT code, with the same PAW files. A threshold shift is the vacuum step of a blank, which is the same stack with a layer of HfO₂, less this stack's.", "check_against_measurements": "This method missed its check: for six elements, differences between mean shifts were 0.32 V off, where 0.25 was allowed and predicting no change gives 0.44. That supports a large change's direction, and not its size. The other quantities are unchecked. No measured shift was compared for Nb.", "limits": "There is no silicon channel, gate metal or fixed charge, and the layer was put at the interface by hand. The potentials have no explicit long-range electrostatics. PET-MAD's energies favour large dipoles more than r²SCAN's do, so it probably exaggerates differences between layers. The slab's free faces can set its gap. The melt's height is fixed by an assumed volume for each oxide, which the added thickness mostly repeats.", "note": "This is one small glass. Its step scatters from glass to glass by 0.6 to 1.2 V, depending on the layer, so only the mean of many is a prediction. A state's shares are as the DFT code divides it among the atoms, and another division would give other shares.", "zero_of_the_shifts": "The blank only adds HfO₂ to HfO₂, which should shift nothing, yet its vacuum step lies 0.26 ± 0.05 V from that of the stack with no layer, for an unknown cause. So the zero of these shifts is unsure by about that much, and those from the blank were mostly more negative than the measured ones.", "threshold_shift_of_all_cells_V": {"mean": -0.347, "standard_error": 0.067, "cells": 127, "mean_from_the_stack_with_no_layer": -0.077}, "r2SCAN": {"vacuum_step_hafnia_less_silica_eV": -2.282, "slab_gap_eV": 2.772, "highest_filled_state_shares": {"O": 0.94, "Si": 0.02, "Hf": 0.01, "La": 0.01, "Nb": 0.01}, "lowest_empty_state_shares": {"O": 0.31, "Si": 0.0, "Hf": 0.04, "La": 0.0, "Nb": 0.64}, "threshold_shift_V": 1.179, "largest_force_left_eV_per_angstrom": 0.089, "dopants": {"La": {"effective_coordination_number": 5.21, "oxygen_bond_angstrom": 2.413, "share_of_its_oxygens_on_Si": 0.47, "share_of_its_oxygens_on_Hf": 0.47}, "Nb": {"effective_coordination_number": 4.54, "oxygen_bond_angstrom": 1.921, "share_of_its_oxygens_on_Si": 0.12, "share_of_its_oxygens_on_Hf": 0.76}}, "Si_O_Si_bridges": 42, "oxygens_on_one_Si": 12, "O_O_bonds": 0}, "structure_from_the_learned_potentials": {"cell_angstrom": [10.5, 10.5, 30.0], "elements": "O Si O Si O O Si Si O Si O Si O O O O Si O O O O Si Si O O O Si O O O O O Si O O O O Si O O O O Si O O Si Si Si O O O Si O O Si O O O O O O Si Si O O O O O Si Si Si Si O O O O O Hf O Hf O Hf O O O O Hf O O O Hf O O O Hf Hf O O O O O Hf O O O Hf O O O O O Hf Hf Hf Hf Hf Hf O O Hf O O O O Hf Hf O Hf O O Hf O Hf O O O O Hf Hf Hf O O O O La O O O O La O O Nb O O O Nb O O O O Nb O O O Nb La La", "tags": "110001111000001110101000011001101010100010010100000011001001111111111100121211121111221212211211111221221222122112122122212212122222111122121211111111111111111111111111", "positions_angstrom": [[3.664, 3.118, 18.972], [6.273, 2.114, 13.333], [5.775, 4.204, 5.749], [0.482, 7.724, 6.392], [7.397, 4.171, 7.759], [2.838, 3.783, 10.188], [5.792, 10.216, 11.27], [5.675, 7.581, 12.603], [6.559, 3.702, 12.923], [7.151, 4.893, 6.312], [1.87, 5.605, 8.627], [2.647, 4.184, 8.638], [4.549, 8.046, 6.65], [10.038, 4.964, 7.624], [7.268, 2.515, 9.871], [6.863, 5.211, 10.706], [6.31, 6.578, 10.029], [0.224, 9.252, 5.848], [7.551, 7.645, 9.914], [6.677, 8.81, 7.763], [5.797, 1.129, 12.091], [1.114, 0.074, 6.3], [10.056, 5.0, 5.992], [2.691, 8.866, 8.553], [0.391, 0.531, 7.668], [1.003, 4.629, 11.926], [2.458, 3.784, 11.771], [0.072, 7.45, 7.968], [1.223, 1.496, 5.519], [10.204, 6.011, 10.157], [2.495, 2.252, 12.238], [8.544, 4.627, 5.488], [2.897, 9.221, 10.193], [0.797, 4.043, 5.512], [2.997, 10.323, 13.271], [3.434, 2.932, 5.803], [6.932, 10.198, 10.11], [5.918, 7.465, 7.281], [4.088, 4.281, 7.902], [10.306, 6.548, 5.51], [0.206, 5.63, 18.924], [8.363, 1.619, 7.854], [0.286, 5.98, 8.648], [9.609, 3.536, 10.409], [2.669, 10.062, 6.354], [8.245, 9.074, 15.686], [9.507, 0.617, 8.476], [7.537, 9.067, 9.108], [5.611, 6.534, 8.573], [2.092, 7.518, 6.34], [8.942, 9.605, 8.581], [4.738, 3.371, 6.706], [8.506, 1.872, 12.189], [9.67, 1.093, 9.995], [7.131, 2.637, 8.243], [1.788, 3.089, 7.766], [6.71, 9.231, 15.318], [5.706, 2.26, 7.476], [6.842, 6.506, 6.344], [6.708, 6.396, 13.074], [4.445, 9.762, 10.493], [8.702, 2.211, 10.649], [7.238, 5.052, 12.298], [5.216, 7.111, 11.102], [8.881, 5.094, 12.374], [2.486, 7.932, 11.084], [6.225, 9.12, 12.426], [2.037, 0.008, 10.749], [2.042, 0.658, 12.272], [10.027, 4.816, 11.248], [1.808, 2.898, 6.128], [3.081, 8.616, 6.988], [7.268, 5.526, 18.901], [1.972, 9.064, 24.508], [7.188, 8.386, 18.816], [5.472, 9.062, 24.504], [5.471, 8.099, 20.621], [0.092, 6.96, 20.417], [8.994, 5.536, 20.825], [3.723, 2.665, 24.07], [0.286, 10.471, 18.915], [3.696, 1.679, 20.415], [8.992, 0.232, 20.725], [1.236, 4.215, 14.797], [3.725, 4.134, 22.679], [7.224, 4.133, 22.688], [5.517, 4.184, 18.908], [1.981, 6.621, 24.453], [1.85, 8.064, 20.103], [0.222, 4.137, 22.692], [7.221, 2.66, 24.075], [2.003, 4.721, 17.245], [5.423, 0.293, 20.733], [8.971, 6.62, 24.46], [3.839, 6.935, 20.371], [0.275, 1.562, 20.355], [5.038, 2.032, 14.428], [4.417, 7.745, 13.574], [1.995, 5.592, 20.827], [1.976, 3.813, 24.5], [7.226, 1.408, 22.489], [5.436, 9.62, 18.963], [3.73, 6.662, 22.494], [0.214, 1.411, 22.494], [1.946, 0.26, 20.865], [5.475, 5.252, 22.976], [0.22, 9.383, 22.694], [7.225, 6.661, 22.498], [5.458, 3.629, 16.99], [3.72, 9.382, 22.688], [8.97, 3.812, 24.508], [9.0, 4.24, 19.134], [1.992, 4.233, 19.24], [3.723, 7.914, 24.081], [9.41, 1.05, 13.861], [0.222, 7.916, 24.088], [8.972, 5.252, 22.984], [1.896, 2.765, 20.703], [5.473, 1.368, 24.44], [7.222, 7.913, 24.084], [3.721, 1.408, 22.488], [0.904, 6.796, 16.111], [7.224, 9.38, 22.69], [5.473, 6.618, 24.454], [2.762, 6.728, 17.172], [0.22, 2.664, 24.078], [9.057, 2.788, 20.606], [5.473, 10.496, 22.971], [0.224, 6.663, 22.502], [8.97, 9.064, 24.512], [1.97, 10.5, 22.977], [5.469, 3.81, 24.501], [7.149, 6.926, 20.373], [3.69, 6.292, 15.633], [8.643, 7.486, 15.996], [0.284, 2.992, 18.684], [1.97, 1.372, 24.445], [8.97, 10.5, 22.978], [7.272, 1.72, 20.414], [1.975, 5.253, 22.978], [3.931, 8.172, 18.615], [8.968, 1.37, 24.451], [7.41, 1.528, 14.353], [5.431, 5.556, 20.776], [6.844, 1.67, 16.684], [3.746, 5.66, 18.774], [8.918, 8.145, 20.61], [5.325, 0.039, 17.163], [3.38, 4.711, 12.732], [4.592, 9.957, 14.845], [9.182, 9.713, 14.537], [7.391, 2.993, 18.704], [2.029, 9.562, 18.871], [5.56, 2.809, 20.48], [8.664, 9.862, 17.096], [10.0, 7.93, 18.443], [0.721, 3.26, 16.215], [2.178, 2.2, 16.244], [7.28, 0.378, 18.916], [3.499, 0.254, 18.922], [2.026, 8.831, 17.206], [8.794, 9.508, 19.038], [9.411, 4.704, 16.998], [0.544, 0.739, 12.859], [9.83, 2.122, 15.513], [9.883, 6.55, 17.023], [2.424, 6.826, 12.982], [3.734, 3.861, 15.262]]}, "structure_after_r2SCAN": {"cell_angstrom": [10.5, 10.5, 30.0], "elements": "O Si O Si O O Si Si O Si O Si O O O O Si O O O O Si Si O O O Si O O O O O Si O O O O Si O O O O Si O O Si Si Si O O O Si O O Si O O O O O O Si Si O O O O O Si Si Si Si O O O O O Hf O Hf O Hf O O O O Hf O O O Hf O O O Hf Hf O O O O O Hf O O O Hf O O O O O Hf Hf Hf Hf Hf Hf O O Hf O O O O Hf Hf O Hf O O Hf O Hf O O O O Hf Hf Hf O O O O La O O O O La O O Nb O O O Nb O O O O Nb O O O Nb La La", "tags": "110001111000001110101000011001101010100010010100000011001001111111111100121211121111221212211211111221221222122112122122212212122222111122121211111111111111111111111111", "positions_angstrom": [[3.384, 3.207, 18.626], [6.09, 2.145, 13.142], [5.775, 4.204, 5.749], [0.482, 7.724, 6.392], [7.397, 4.171, 7.759], [2.815, 3.749, 10.181], [5.689, 10.249, 11.155], [5.598, 7.626, 12.555], [6.526, 3.717, 12.871], [7.151, 4.893, 6.312], [1.87, 5.605, 8.627], [2.647, 4.184, 8.638], [4.549, 8.046, 6.65], [10.038, 4.964, 7.624], [7.222, 2.518, 9.861], [6.825, 5.222, 10.681], [6.297, 6.601, 10.019], [0.224, 9.252, 5.848], [7.546, 7.66, 9.933], [6.677, 8.81, 7.763], [5.597, 1.205, 11.89], [1.114, 0.074, 6.3], [10.056, 5.0, 5.992], [2.691, 8.866, 8.553], [0.391, 0.531, 7.668], [0.926, 4.665, 11.848], [2.328, 3.765, 11.727], [0.072, 7.45, 7.968], [1.223, 1.496, 5.519], [10.129, 6.043, 10.124], [2.215, 2.24, 12.203], [8.544, 4.627, 5.488], [2.806, 9.237, 10.16], [0.797, 4.043, 5.512], [2.786, 10.301, 13.153], [3.434, 2.932, 5.803], [6.877, 10.212, 10.057], [5.918, 7.465, 7.281], [4.088, 4.281, 7.902], [10.306, 6.548, 5.51], [-0.074, 5.683, 18.606], [8.363, 1.619, 7.854], [0.286, 5.98, 8.648], [9.548, 3.563, 10.378], [2.669, 10.062, 6.354], [7.942, 8.912, 15.392], [9.507, 0.617, 8.476], [7.537, 9.067, 9.108], [5.611, 6.534, 8.573], [2.092, 7.518, 6.34], [8.942, 9.605, 8.581], [4.738, 3.371, 6.706], [8.398, 1.91, 12.142], [9.643, 1.106, 9.998], [7.131, 2.637, 8.243], [1.788, 3.089, 7.766], [6.394, 8.857, 15.134], [5.706, 2.26, 7.476], [6.842, 6.506, 6.344], [6.643, 6.445, 13.031], [4.344, 9.785, 10.424], [8.661, 2.232, 10.61], [7.18, 5.092, 12.271], [5.18, 7.151, 11.052], [8.822, 5.134, 12.358], [2.382, 7.962, 11.051], [6.107, 9.195, 12.362], [1.901, 0.024, 10.648], [1.822, 0.632, 12.175], [9.942, 4.855, 11.207], [1.808, 2.898, 6.128], [3.081, 8.616, 6.988], [6.994, 5.633, 18.57], [1.687, 9.182, 24.138], [6.905, 8.48, 18.479], [5.187, 9.18, 24.134], [5.19, 8.206, 20.278], [-0.164, 7.063, 20.047], [8.716, 5.662, 20.481], [3.438, 2.783, 23.7], [-0.003, 10.563, 18.527], [3.41, 1.761, 20.04], [8.722, 0.33, 20.375], [0.804, 4.092, 14.577], [3.44, 4.252, 22.31], [6.939, 4.251, 22.318], [5.239, 4.291, 18.602], [1.696, 6.739, 24.083], [1.596, 8.165, 19.699], [-0.063, 4.255, 22.322], [6.936, 2.778, 23.705], [1.677, 4.81, 16.934], [5.168, 0.393, 20.344], [8.686, 6.738, 24.09], [3.567, 7.059, 20.002], [-0.012, 1.644, 19.992], [4.85, 2.164, 14.224], [4.295, 7.792, 13.449], [1.715, 5.708, 20.471], [1.691, 3.931, 24.13], [6.941, 1.526, 22.119], [5.18, 9.723, 18.562], [3.445, 6.78, 22.124], [-0.07, 1.529, 22.124], [1.658, 0.356, 20.491], [5.19, 5.37, 22.606], [-0.065, 9.501, 22.325], [6.94, 6.779, 22.128], [5.196, 3.748, 16.702], [3.436, 9.5, 22.318], [8.685, 3.93, 24.138], [8.706, 4.336, 18.839], [1.721, 4.321, 18.91], [3.438, 8.032, 23.711], [9.162, 0.906, 13.723], [-0.063, 8.034, 23.718], [8.687, 5.371, 22.614], [1.614, 2.856, 20.355], [5.188, 1.487, 24.07], [6.937, 8.031, 23.714], [3.436, 1.526, 22.119], [0.7, 6.881, 15.707], [6.939, 9.498, 22.32], [5.189, 6.736, 24.084], [2.517, 6.788, 16.816], [-0.064, 2.783, 23.708], [8.775, 2.887, 20.288], [5.188, 10.614, 22.601], [-0.061, 6.781, 22.133], [8.685, 9.182, 24.142], [1.686, 10.618, 22.607], [5.185, 3.928, 24.131], [6.872, 7.045, 20.013], [3.402, 6.254, 15.301], [8.43, 7.359, 15.718], [-0.018, 3.062, 18.367], [1.685, 1.491, 24.075], [8.686, 10.618, 22.608], [6.992, 1.802, 20.055], [1.69, 5.371, 22.608], [3.709, 8.251, 18.22], [8.683, 1.488, 24.081], [7.081, 1.256, 14.112], [5.147, 5.667, 20.421], [6.658, 1.885, 16.366], [3.468, 5.742, 18.435], [8.66, 8.256, 20.232], [5.141, 0.188, 16.811], [3.245, 4.636, 12.736], [4.539, 10.04, 14.535], [8.84, 9.523, 14.202], [7.102, 3.113, 18.414], [1.742, 9.653, 18.447], [5.267, 2.897, 20.147], [8.386, 9.799, 16.736], [9.786, 7.969, 18.081], [0.285, 3.206, 16.024], [1.765, 2.183, 16.169], [7.07, 0.485, 18.533], [3.226, 0.326, 18.55], [1.806, 8.916, 16.801], [8.536, 9.576, 18.661], [9.157, 4.686, 16.708], [0.328, 0.608, 12.786], [9.378, 2.009, 15.406], [9.732, 6.526, 16.694], [2.283, 6.852, 12.939], [3.344, 3.77, 15.1]]}, "run_times": ["melt and quench of 2 cells with the learned potential PET-MAD, 64 runs (168 atoms): 2,417 to 5,120 s each on 4 vCPUs (AMD EPYC, Intel Xeon).", "r²SCAN relaxation, 127 runs (168 atoms): 125 to 1,059 s each on 16 vCPUs (AMD EPYC, Intel Xeon).", "HSE06 single point, 4 runs (168 atoms): 414 to 1,059 s each on 16 vCPUs (AMD EPYC, Intel Xeon)."]}